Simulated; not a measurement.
{"formula": "LaPt4GaAl2", "space_group": "R-3m", "property": "plasma frequency and Fermi velocity", "method": {"name": "r²SCAN", "program": "The DFT code and BoltzTraP2 26.3.1", "known_error": "In our tests on 28 metals, its plasma frequencies missed the measured ones by 13% in the median and were mostly too high, most of all in the magnets Fe and FeSn, at 1.7 and 2.6 times the measured."}, "notes": ["BoltzTraP2 interpolated the bands from 438 irreducible k-points. The sums over the Fermi surface are at 300 K, without spin–orbit coupling. The plasma frequency is Drude's, unscreened. All electrons are taken to have one mean free path λ, which isn't calculated. Correlations that make electrons heavier are left out."], "structure": {"cell": {"a": 4.271, "c": 27.078}, "sites": [["La", "3a", 0, 0, 0], ["Pt", "6c", 0, 0, 0.1365], ["Pt", "6c", 0, 0, 0.4065], ["Ga", "3b", 0, 0, 0.5], ["Al", "6c", 0, 0, 0.2388]], "relaxed_in": "r²SCAN", "starting_structure": "a calculated one from the Alexandria database"}, "values": {"plasma_frequency_eV": 4.7, "rms_fermi_velocity_1e5_m_per_s": 7.9, "resistivity_times_mean_free_path_1e-16_ohm_m2": 18.7, "lowest_plasma_frequency_eV": 2.68, "highest_plasma_frequency_eV": 5.43, "resistivity_times_mean_free_path_along_best_axis_1e-16_ohm_m2": 14.1, "resistivity_times_mean_free_path_along_worst_axis_1e-16_ohm_m2": 54.9}, "ground_state": {"method": "r²SCAN", "program": "dft", "energy_above_hull_meV_per_atom": 69, "magnetic_order": "none"}, "notes_on_the_results": {"notes": ["The plasma frequency is 5.43 eV in the ab plane and 2.68 along c, with a root mean square of 4.70. On their own k-mesh, these sums have 0.24 states per eV and atom at the Fermi level.", "The resistivity times λ is 14.1 × 10⁻¹⁶ Ω m² in the ab plane and 54.9 along c, with a harmonic mean of 18.7."]}, "run_times": {"this_property": ["r²SCAN single point with band energies, 2 runs (8 atoms, 392 k-points): 15 s (bands at 66 k-points) and 29 s (bands at 144 k-points) on 4 vCPUs (AMD EPYC).", "r²SCAN single point with band energies, 3 runs (8 atoms, 392 k-points): from 10 s (bands at 438 k-points) to 15 s (bands at 320 k-points) on 16 vCPUs (AMD EPYC), summing to 39 s.", "BoltzTraP2, band interpolation and Boltzmann transport, 3 runs (8 atoms): from 13 s (4 bands, 66 irreducible k-points) to 13 s (5 bands, 438 irreducible k-points) on 4 vCPUs (AMD EPYC), summing to 39 s.", "Together these used 16 vCPU-minutes."]}}